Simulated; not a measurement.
{"formula": "CsCuBr3", "space_group": "C222_1", "property": "band gap", "method": {"name": "HSE06, without phonons or spin–orbit coupling", "program": "dft", "known_error": "In our tests on 44 magnetic insulators of 3d metals, HSE06 missed the measured gap, mostly an edge of absorption, by 0.7 eV on average, and was usually too wide."}, "notes": ["Whether the gap is direct is judged in the zone of the magnetic cell, which is twice as large as the crystal's primitive cell and folds its bands.", "The remaining notes are on the crystal's structure and ground state.", "r²SCAN+rVV10 can choose the wrong magnetic order, or give one to a crystal that really has none."], "values": {"band_gap_eV": 1.8, "gap_type": "direct", "least_direct_gap_eV": 1.8, "sizes_of_the_largest_moments_within_atomic_spheres_μB": {"Cu": 0.54, "Br": 0.16}}, "measured": ["Measured: band gap 1.8 eV (orthorhombic, face-sharing octahedral dimers, powder, 300 K, diffuse reflectance UV-Vis)."], "structure": {"cell": {"a": 7.548, "b": 12.675, "c": 12.459}, "sites": [["Cs", "4a", 0.0191, 0, 0], ["Cs", "4b", 0, 0.6756, 0.25], ["Cu", "8c", 0.0107, 0.3431, 0.1227], ["Br", "4a", 0.5114, 0, 0], ["Br", "4b", 0, 0.1902, 0.25], ["Br", "8c", 0.2079, 0.2613, 0.4884], ["Br", "8c", 0.2445, 0.4245, 0.2265]], "relaxed_in": "r²SCAN+rVV10", "starting_structure": "a calculated one from the Materials Project"}, "ground_state": {"method": "r²SCAN+rVV10", "program": "dft", "energy_above_hull_meV_per_atom": 0, "band_gap_eV": 0.58, "magnetic_order": "antiferromagnetic"}, "run_times": {"this_property": ["HSE06 single point with band energies (40 atoms, 4 k-points, bands at 7 k-points, spin-polarised): 1.8 min on 32 vCPUs (AMD EPYC)."]}}